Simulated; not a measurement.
{"formula": "CsMgPO4·6H2O", "space_group": "P6_3mc", "property": "infrared spectrum", "method": {"name": "r²SCAN+rVV10, from the harmonic vibrations at Γ and the Born charges, with the response to a field in r²SCAN", "program": "dft", "known_error": "In our tests of r²SCAN on 200 measured infrared and Raman lines of 41 crystals, half of the frequencies were within 1.6% and nine in ten within 7%, soft ones worst, but no intensity was compared with a measurement."}, "notes": ["By symmetry, the optical modes are 25E2, seen in Raman spectra alone; 16A1 + 24E1, seen in both Raman and infrared spectra; and 8A2 + 17B1 + 8B2, seen in neither.", "Only a few kinds of bond are examined in naming a mode's motion, so it may also stretch others.", "The lines are at their harmonic, transverse frequencies, and a negative one is imaginary. Stability away from Γ wasn't calculated. Intensities are areas, averaged over directions and for a mole of the formula as it's written. A relative one has the largest as 100, and is null where symmetry forbids the line. Brackets give the direction of the field that is absorbed. Only the main shares of the kinetic energy are given.", "Harmonic stretches of bonds to H lie several per cent above the real ones.", "The remaining notes are on the crystal's structure and ground state.", "The gap in r²SCAN+rVV10 is typically 20 to 30% too narrow, by our tests."], "caution": "Some of these results are doubtful; see the notes after them.", "structure": {"cell": {"a": 6.8, "c": 12.026}, "sites": [["Cs", "2b", "1/3", "2/3", -0.0049], ["Mg", "2b", "1/3", "2/3", 0.3807], ["H", "6c", 0.116, 0.884, 0.4264], ["H", "6c", 0.1626, 0.8374, 0.5516], ["H", "12d", 0.0195, 0.393, 0.7439], ["P", "2a", 0, 0, 0.2219], ["O", "2a", 0, 0, 0.3503], ["O", "6c", 0.124, 0.876, 0.6805], ["O", "6c", 0.186, 0.814, 0.4722], ["O", "6c", 0.4801, 0.5199, 0.2838]], "relaxed_in": "r²SCAN+rVV10", "starting_structure": "a measured one from the Crystallography Open Database"}, "values": {"infrared_active_lines": 40, "strongest_line_cm-1": 3114, "its_intensity_km_per_mol": 9872, "total_intensity_km_per_mol": 33934, "highest_polar_longitudinal_frequency_cm-1": 3355, "lines": [{"frequency_cm-1": -18, "symmetry": "A2", "relative_intensity": null, "raman_active": false, "kinetic_energy": "O 97%", "motion": "shifts H₂O groups"}, {"frequency_cm-1": 14, "symmetry": "E2", "relative_intensity": null, "raman_active": true, "kinetic_energy": "O 52%, Cs 31%"}, {"frequency_cm-1": 44, "symmetry": "A1 (∥ c)", "relative_intensity": 0, "raman_active": true, "kinetic_energy": "Cs 63%, O 26%"}, {"frequency_cm-1": 44, "symmetry": "B1", "relative_intensity": null, "raman_active": false, "kinetic_energy": "Cs 99%"}, {"frequency_cm-1": 51, "symmetry": "E2", "relative_intensity": null, "raman_active": true, "kinetic_energy": "Cs 66%, O 28%"}, {"frequency_cm-1": 54, "symmetry": "E1 (⊥ c)", "relative_intensity": 0, "raman_active": true, "kinetic_energy": "Cs 62%, O 27%"}, {"frequency_cm-1": 61, "symmetry": "E2", "relative_intensity": null, "raman_active": true, "kinetic_energy": "O 89%", "motion": "shifts H₂O groups"}, {"frequency_cm-1": 67, "symmetry": "B2", "relative_intensity": null, "raman_active": false, "kinetic_energy": "O 96%", "motion": "shifts H₂O groups"}, {"frequency_cm-1": 75, "symmetry": "E1 (⊥ c)", "relative_intensity": 0, "raman_active": true, "kinetic_energy": "O 96%", "motion": "shifts H₂O groups"}, {"frequency_cm-1": 88, "symmetry": "B2", "relative_intensity": null, "raman_active": false, "kinetic_energy": "O 97%", "motion": "turns PO₄ groups"}, {"frequency_cm-1": 105, "symmetry": "E2", "relative_intensity": null, "raman_active": true, "kinetic_energy": "O 96%", "motion": "shifts H₂O groups"}, {"frequency_cm-1": 120, "symmetry": "E1 (⊥ c)", "relative_intensity": 0, "raman_active": true, "kinetic_energy": "O 83%"}, {"frequency_cm-1": 122, "symmetry": "A2", "relative_intensity": null, "raman_active": false, "kinetic_energy": "O 96%"}, {"frequency_cm-1": 139, "symmetry": "E2", "relative_intensity": null, "raman_active": true, "kinetic_energy": "O 78%"}, {"frequency_cm-1": 148, "symmetry": "B1", "relative_intensity": null, "raman_active": false, "kinetic_energy": "O 71%, Mg 23%", "motion": "shifts H₂O groups"}, {"frequency_cm-1": 171, "symmetry": "E1 (⊥ c)", "relative_intensity": 0, "raman_active": true, "kinetic_energy": "O 96%"}, {"frequency_cm-1": 177, "symmetry": "A1 (∥ c)", "relative_intensity": 0, "raman_active": true, "kinetic_energy": "O 78%", "motion": "shifts H₂O groups"}, {"frequency_cm-1": 199, "symmetry": "B1", "relative_intensity": null, "raman_active": false, "kinetic_energy": "O 66%, P 31%", "motion": "shifts PO₄ groups"}, {"frequency_cm-1": 218, "symmetry": "E2", "relative_intensity": null, "raman_active": true, "kinetic_energy": "O 60%, Mg 33%", "motion": "shifts H₂O groups"}, {"frequency_cm-1": 225, "symmetry": "A1 (∥ c)", "relative_intensity": 2, "raman_active": true, "kinetic_energy": "O 56%, Mg 37%"}, {"frequency_cm-1": 231, "symmetry": "E1 (⊥ c)", "relative_intensity": 4, "raman_active": true, "kinetic_energy": "O 57%, Mg 36%"}, {"frequency_cm-1": 237, "symmetry": "E1 (⊥ c)", "relative_intensity": 0, "raman_active": true, "kinetic_energy": "O 88%", "motion": "shifts H₂O groups"}, {"frequency_cm-1": 238, "symmetry": "B1", "relative_intensity": null, "raman_active": false, "kinetic_energy": "O 66%, Mg 27%", "motion": "shifts H₂O groups"}, {"frequency_cm-1": 267, "symmetry": "A2", "relative_intensity": null, "raman_active": false, "kinetic_energy": "O 91%", "motion": "shifts H₂O groups"}, {"frequency_cm-1": 271, "symmetry": "B2", "relative_intensity": null, "raman_active": false, "kinetic_energy": "O 91%", "motion": "shifts H₂O groups"}, {"frequency_cm-1": 288, "symmetry": "B1", "relative_intensity": null, "raman_active": false, "kinetic_energy": "O 87%", "motion": "shifts H₂O groups"}, {"frequency_cm-1": 292, "symmetry": "E2", "relative_intensity": null, "raman_active": true, "kinetic_energy": "O 93%", "motion": "shifts H₂O groups"}, {"frequency_cm-1": 301, "symmetry": "E2", "relative_intensity": null, "raman_active": true, "kinetic_energy": "O 92%", "motion": "shifts H₂O groups"}, {"frequency_cm-1": 308, "symmetry": "E1 (⊥ c)", "relative_intensity": 3, "raman_active": true, "kinetic_energy": "O 90%", "motion": "shifts H₂O groups"}, {"frequency_cm-1": 319, "symmetry": "A1 (∥ c)", "relative_intensity": 3, "raman_active": true, "kinetic_energy": "O 87%", "motion": "shifts H₂O groups"}, {"frequency_cm-1": 325, "symmetry": "E2", "relative_intensity": null, "raman_active": true, "kinetic_energy": "O 87%", "motion": "shifts H₂O groups"}, {"frequency_cm-1": 338, "symmetry": "E1 (⊥ c)", "relative_intensity": 0, "raman_active": true, "kinetic_energy": "O 83%", "motion": "shifts H₂O groups"}, {"frequency_cm-1": 395, "symmetry": "A1 (∥ c)", "relative_intensity": 0, "raman_active": true, "kinetic_energy": "O 85%", "motion": "shifts H₂O groups"}, {"frequency_cm-1": 403, "symmetry": "B1", "relative_intensity": null, "raman_active": false, "kinetic_energy": "O 77%", "motion": "shifts H₂O groups"}, {"frequency_cm-1": 437, "symmetry": "E1 (⊥ c)", "relative_intensity": 0, "raman_active": true, "kinetic_energy": "O 84%", "motion": "bends PO₄ groups"}, {"frequency_cm-1": 441, "symmetry": "A1 (∥ c)", "relative_intensity": 0, "raman_active": true, "kinetic_energy": "O 55%, Mg 37%", "motion": "shifts H₂O groups"}, {"frequency_cm-1": 449, "symmetry": "E2", "relative_intensity": null, "raman_active": true, "kinetic_energy": "Mg 48%, O 45%", "motion": "stretches Mg–O"}, {"frequency_cm-1": 450, "symmetry": "B1", "relative_intensity": null, "raman_active": false, "kinetic_energy": "O 55%, Mg 37%", "motion": "shifts H₂O groups"}, {"frequency_cm-1": 460, "symmetry": "E2", "relative_intensity": null, "raman_active": true, "kinetic_energy": "O 94%", "motion": "bends PO₄ groups"}, {"frequency_cm-1": 484, "symmetry": "E1 (⊥ c)", "relative_intensity": 2, "raman_active": true, "kinetic_energy": "O 65%, Mg 28%", "motion": "stretches Mg–O"}, {"frequency_cm-1": 549, "symmetry": "E1 (⊥ c)", "relative_intensity": 3, "raman_active": true, "kinetic_energy": "O 73%, P 22%", "motion": "bends PO₄ groups"}, {"frequency_cm-1": 558, "symmetry": "E2", "relative_intensity": null, "raman_active": true, "kinetic_energy": "O 73%, P 21%", "motion": "bends PO₄ groups"}, {"frequency_cm-1": 586, "symmetry": "A1 (∥ c)", "relative_intensity": 1, "raman_active": true, "kinetic_energy": "O 76%, P 20%", "motion": "bends PO₄ groups"}, {"frequency_cm-1": 591, "symmetry": "B1", "relative_intensity": null, "raman_active": false, "kinetic_energy": "O 83%", "motion": "bends PO₄ groups"}, {"frequency_cm-1": 701, "symmetry": "A2", "relative_intensity": null, "raman_active": false, "kinetic_energy": "H 99%", "motion": "turns H₂O groups"}, {"frequency_cm-1": 702, "symmetry": "B2", "relative_intensity": null, "raman_active": false, "kinetic_energy": "H 99%", "motion": "turns H₂O groups"}, {"frequency_cm-1": 747, "symmetry": "B2", "relative_intensity": null, "raman_active": false, "kinetic_energy": "H 97%", "motion": "turns H₂O groups"}, {"frequency_cm-1": 755, "symmetry": "E1 (⊥ c)", "relative_intensity": 3, "raman_active": true, "kinetic_energy": "H 97%", "motion": "turns H₂O groups"}, {"frequency_cm-1": 760, "symmetry": "A2", "relative_intensity": null, "raman_active": false, "kinetic_energy": "H 98%", "motion": "turns H₂O groups"}, {"frequency_cm-1": 764, "symmetry": "E2", "relative_intensity": null, "raman_active": true, "kinetic_energy": "H 97%", "motion": "turns H₂O groups"}, {"frequency_cm-1": 788, "symmetry": "E1 (⊥ c)", "relative_intensity": 0, "raman_active": true, "kinetic_energy": "H 95%", "motion": "turns H₂O groups"}, {"frequency_cm-1": 798, "symmetry": "E2", "relative_intensity": null, "raman_active": true, "kinetic_energy": "H 97%", "motion": "turns H₂O groups"}, {"frequency_cm-1": 808, "symmetry": "B2", "relative_intensity": null, "raman_active": false, "kinetic_energy": "H 98%", "motion": "turns H₂O groups"}, {"frequency_cm-1": 823, "symmetry": "A2", "relative_intensity": null, "raman_active": false, "kinetic_energy": "H 98%", "motion": "turns H₂O groups"}, {"frequency_cm-1": 827, "symmetry": "A2", "relative_intensity": null, "raman_active": false, "kinetic_energy": "H 99%", "motion": "turns H₂O groups"}, {"frequency_cm-1": 845, "symmetry": "E2", "relative_intensity": null, "raman_active": true, "kinetic_energy": "H 95%", "motion": "turns H₂O groups"}, {"frequency_cm-1": 852, "symmetry": "B2", "relative_intensity": null, "raman_active": false, "kinetic_energy": "H 99%", "motion": "turns H₂O groups"}, {"frequency_cm-1": 857, "symmetry": "E1 (⊥ c)", "relative_intensity": 6, "raman_active": true, "kinetic_energy": "H 97%", "motion": "turns H₂O groups"}, {"frequency_cm-1": 865, "symmetry": "E1 (⊥ c)", "relative_intensity": 7, "raman_active": true, "kinetic_energy": "H 95%", "motion": "turns H₂O groups"}, {"frequency_cm-1": 866, "symmetry": "E2", "relative_intensity": null, "raman_active": true, "kinetic_energy": "H 95%", "motion": "turns H₂O groups"}, {"frequency_cm-1": 885, "symmetry": "E2", "relative_intensity": null, "raman_active": true, "kinetic_energy": "H 97%", "motion": "turns H₂O groups"}, {"frequency_cm-1": 885, "symmetry": "A1 (∥ c)", "relative_intensity": 2, "raman_active": true, "kinetic_energy": "H 81%, O 18%", "motion": "turns H₂O groups"}, {"frequency_cm-1": 886, "symmetry": "E1 (⊥ c)", "relative_intensity": 0, "raman_active": true, "kinetic_energy": "H 97%", "motion": "turns H₂O groups"}, {"frequency_cm-1": 911, "symmetry": "B1", "relative_intensity": null, "raman_active": false, "kinetic_energy": "H 89%", "motion": "turns H₂O groups"}, {"frequency_cm-1": 915, "symmetry": "A1 (∥ c)", "relative_intensity": 2, "raman_active": true, "kinetic_energy": "H 95%", "motion": "turns H₂O groups"}, {"frequency_cm-1": 920, "symmetry": "E2", "relative_intensity": null, "raman_active": true, "kinetic_energy": "H 94%", "motion": "turns H₂O groups"}, {"frequency_cm-1": 926, "symmetry": "B1", "relative_intensity": null, "raman_active": false, "kinetic_energy": "H 83%, O 17%", "motion": "turns H₂O groups"}, {"frequency_cm-1": 929, "symmetry": "E1 (⊥ c)", "relative_intensity": 1, "raman_active": true, "kinetic_energy": "H 94%", "motion": "turns H₂O groups"}, {"frequency_cm-1": 940, "symmetry": "B1", "relative_intensity": null, "raman_active": false, "kinetic_energy": "O 89%", "motion": "stretches P–O symmetrically"}, {"frequency_cm-1": 945, "symmetry": "A1 (∥ c)", "relative_intensity": 0, "raman_active": true, "kinetic_energy": "O 87%", "motion": "stretches P–O symmetrically"}, {"frequency_cm-1": 996, "symmetry": "A1 (∥ c)", "relative_intensity": 13, "raman_active": true, "kinetic_energy": "O 55%, P 40%", "motion": "stretches P–O antisymmetrically"}, {"frequency_cm-1": 1010, "symmetry": "E1 (⊥ c)", "relative_intensity": 22, "raman_active": true, "kinetic_energy": "O 55%, P 43%", "motion": "stretches P–O antisymmetrically"}, {"frequency_cm-1": 1012, "symmetry": "E2", "relative_intensity": null, "raman_active": true, "kinetic_energy": "O 56%, P 41%", "motion": "stretches P–O antisymmetrically"}, {"frequency_cm-1": 1050, "symmetry": "B1", "relative_intensity": null, "raman_active": false, "kinetic_energy": "O 54%, P 39%", "motion": "stretches P–O antisymmetrically"}, {"frequency_cm-1": 1671, "symmetry": "E1 (⊥ c)", "relative_intensity": 0, "raman_active": true, "kinetic_energy": "H 94%", "motion": "bends H₂O groups"}, {"frequency_cm-1": 1679, "symmetry": "E2", "relative_intensity": null, "raman_active": true, "kinetic_energy": "H 94%", "motion": "bends H₂O groups"}, {"frequency_cm-1": 1698, "symmetry": "E2", "relative_intensity": null, "raman_active": true, "kinetic_energy": "H 94%", "motion": "bends H₂O groups"}, {"frequency_cm-1": 1704, "symmetry": "E1 (⊥ c)", "relative_intensity": 2, "raman_active": true, "kinetic_energy": "H 94%", "motion": "bends H₂O groups"}, {"frequency_cm-1": 1708, "symmetry": "B1", "relative_intensity": null, "raman_active": false, "kinetic_energy": "H 94%", "motion": "bends H₂O groups"}, {"frequency_cm-1": 1730, "symmetry": "A1 (∥ c)", "relative_intensity": 0, "raman_active": true, "kinetic_energy": "H 94%", "motion": "bends H₂O groups"}, {"frequency_cm-1": 1734, "symmetry": "A1 (∥ c)", "relative_intensity": 2, "raman_active": true, "kinetic_energy": "H 94%", "motion": "bends H₂O groups"}, {"frequency_cm-1": 1764, "symmetry": "B1", "relative_intensity": null, "raman_active": false, "kinetic_energy": "H 95%", "motion": "bends H₂O groups"}, {"frequency_cm-1": 3083, "symmetry": "E2", "relative_intensity": null, "raman_active": true, "kinetic_energy": "H 92%", "motion": "stretches O–H antisymmetrically"}, {"frequency_cm-1": 3089, "symmetry": "E1 (⊥ c)", "relative_intensity": 18, "raman_active": true, "kinetic_energy": "H 91%", "motion": "stretches O–H antisymmetrically"}, {"frequency_cm-1": 3114, "symmetry": "A1 (∥ c)", "relative_intensity": 100, "raman_active": true, "kinetic_energy": "H 93%", "motion": "stretches O–H"}, {"frequency_cm-1": 3116, "symmetry": "B2", "relative_intensity": null, "raman_active": false, "kinetic_energy": "H 91%", "motion": "stretches O–H antisymmetrically"}, {"frequency_cm-1": 3116, "symmetry": "A2", "relative_intensity": null, "raman_active": false, "kinetic_energy": "H 91%", "motion": "stretches O–H antisymmetrically"}, {"frequency_cm-1": 3143, "symmetry": "E1 (⊥ c)", "relative_intensity": 1, "raman_active": true, "kinetic_energy": "H 95%", "motion": "stretches O–H"}, {"frequency_cm-1": 3146, "symmetry": "E2", "relative_intensity": null, "raman_active": true, "kinetic_energy": "H 95%", "motion": "stretches O–H symmetrically"}, {"frequency_cm-1": 3156, "symmetry": "E2", "relative_intensity": null, "raman_active": true, "kinetic_energy": "H 94%", "motion": "stretches O–H"}, {"frequency_cm-1": 3163, "symmetry": "E1 (⊥ c)", "relative_intensity": 96, "raman_active": true, "kinetic_energy": "H 95%", "motion": "stretches O–H"}, {"frequency_cm-1": 3228, "symmetry": "E1 (⊥ c)", "relative_intensity": 36, "raman_active": true, "kinetic_energy": "H 93%", "motion": "stretches O–H"}, {"frequency_cm-1": 3230, "symmetry": "B1", "relative_intensity": null, "raman_active": false, "kinetic_energy": "H 96%", "motion": "stretches O–H symmetrically"}, {"frequency_cm-1": 3232, "symmetry": "E2", "relative_intensity": null, "raman_active": true, "kinetic_energy": "H 93%", "motion": "stretches O–H"}, {"frequency_cm-1": 3246, "symmetry": "B1", "relative_intensity": null, "raman_active": false, "kinetic_energy": "H 94%", "motion": "stretches O–H"}, {"frequency_cm-1": 3246, "symmetry": "A1 (∥ c)", "relative_intensity": 7, "raman_active": true, "kinetic_energy": "H 94%", "motion": "stretches O–H"}, {"frequency_cm-1": 3336, "symmetry": "A1 (∥ c)", "relative_intensity": 4, "raman_active": true, "kinetic_energy": "H 96%", "motion": "stretches O–H symmetrically"}, {"frequency_cm-1": 3378, "symmetry": "B1", "relative_intensity": null, "raman_active": false, "kinetic_energy": "H 94%", "motion": "stretches O–H"}]}, "ground_state": {"method": "r²SCAN+rVV10", "program": "dft", "energy_above_hull_meV_per_atom": 0, "magnetic_order": "none"}, "notes_on_the_results": {"notes": ["The second strongest line, at 3163 cm⁻¹, is 96% as strong as the strongest, so a small error could make them change places.", "The Born charges, as means over directions and each element's atoms, are 1.29 for Cs, 2.05 for Mg, 0.69 for H, 3.25 for P and −1.49 for O. A line's dipole needn't follow from the mean Born charges, since their principal values run from 0.23 to 1.60 for H and from −2.68 to −0.94 for O.", "The lowest vibration at Γ, at 18i cm⁻¹, is too near zero to tell whether the crystal would distort."]}, "run_times": {"this_property": ["r²SCAN+rVV10 finite-difference Γ-point phonons with their ground state (50 atoms, 32 k-points): 5.2 min on 16 vCPUs (Intel Xeon).", "r²SCAN DFPT permittivity and Born charges with their ground state (50 atoms, 32 k-points, further k-points of its own for the field's response): 28 s on 16 vCPUs (AMD EPYC).", "Together these used 90 vCPU-minutes."]}}